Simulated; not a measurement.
{"formula": "YZrO3", "space_group": "C2", "property": "band gap", "method": {"name": "HSE06, without phonons or spin–orbit coupling, but for the values that name the coupling", "program": "dft", "known_error": "In our tests on 150 semiconductors to which it gave 1 to 4 eV, HSE06 missed the measured gap by 0.3 eV on average, and was up to about 1 eV too narrow in ionic ones."}, "notes": ["Coordinates of k are in the reciprocal axes of the conventional cell."], "caution": "The crystal's structure or ground state is in some doubt; see the notes after the results.", "values": {"band_gap_eV": 1.2, "gap_type": "indirect", "valence_top_at": "zone-boundary point k = (1, 0, −0.5)", "conduction_bottom_at": "zone-boundary point k = (1, 0, 0)", "least_direct_gap_eV": 1.23, "least_direct_gap_at": "Γ", "band_gap_with_spin_orbit_eV": 1.2}, "structure": {"cell": {"a": 14.656, "b": 10.292, "c": 10.336, "beta": 134.8}, "sites": [["Y", "2a", 0, 0, 0], ["Y", "2a", 0, 0.4982, 0], ["Y", "4c", 0.0213, 0.2134, 0.7583], ["Y", "4c", 0.0207, 0.7142, 0.2826], ["Y", "4c", 0.2316, 0.9823, 0.461], ["Zr", "2b", 0, 0.4646, 0.5], ["Zr", "2b", 0, 0.968, 0.5], ["Zr", "4c", 0.2286, 0.4822, 0.9979], ["Zr", "4c", 0.2363, 0.7163, 0.7608], ["Zr", "4c", 0.2386, 0.215, 0.7173], ["O", "4c", 0.1135, 0.8464, 0.2172], ["O", "4c", 0.1161, 0.3515, 0.0067], ["O", "4c", 0.1187, 0.338, 0.4819], ["O", "4c", 0.1232, 0.1407, 0.2397], ["O", "4c", 0.1254, 0.5916, 0.5353], ["O", "4c", 0.1281, 0.6257, 0.9997], ["O", "4c", 0.1304, 0.086, 0.7255], ["O", "4c", 0.1304, 0.8399, 0.786], ["O", "4c", 0.1444, 0.5833, 0.2758], ["O", "4c", 0.1478, 0.8501, 0.5417], ["O", "4c", 0.1502, 0.0765, 0.0107], ["O", "4c", 0.1603, 0.3518, 0.7804]], "relaxed_in": "r²SCAN", "starting_structure": "a calculated one from the Alexandria database"}, "ground_state": {"method": "r²SCAN", "program": "dft", "energy_above_hull_meV_per_atom": 87, "band_gap_eV": 0.69, "magnetic_order": "none"}, "notes_on_the_results": {"notes": ["Spin–orbit coupling doesn't change the gap in r²SCAN on this structure, and so is taken not to change HSE06's.", "The remaining notes are on the crystal's structure and ground state.", "Learned potentials relaxed some other structures of this formula and put them higher, and DFT didn't calculate them, so one may still be lower."]}, "run_times": {"this_property": ["HSE06 single point with band energies (40 atoms, 3×3×3 k-mesh, bands at 5 k-points): 2.6 min on 32 vCPUs (AMD EPYC).", "r²SCAN+SOC single point with band energies (40 atoms, 3×3×3 k-mesh, with a search for the band edges over many further k-points): 3.8 min on 16 vCPUs (AMD EPYC).", "Together these used 2.4 vCPU-hours.", "Of these, the runs added for a study of the band edges with spin–orbit coupling (methods run: r²SCAN+SOC) used 61 vCPU-minutes.", "A calculation may also rest on runs that weren't added for it."]}}